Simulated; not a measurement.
{"material": "amorphous SiO₂/largely crystalline HfO₂ with an oxide layer of 50% Ce and 50% Mg", "family": "dipole layers between amorphous silica and largely crystalline hafnia", "design": {"dopant": "Ce", "codopant": "Mg", "share": 50}, "added_cations_1e14_per_cm2": {"Ce": 3.63, "Mg": 3.63}, "method": "Learned potentials made this structure. NEP89 quenched the two films, and PET-MAD relaxed them, and then, with every mass set to 25 u, melted the middle of the stack at 5000 K, held it at 3200 K for 4.5 ps, cooled it to 1400 K in 9 ps and then to 100 K, and relaxed it. r²SCAN at 500 eV (PAW, Γ point, dipole correction) then relaxed it for up to 12 steps, towards 0.12 eV/Å. Atoms tagged 0 stayed where the potentials put them, and those tagged 2 moved as one body. The undoped stacks' and crystalline oxides' values were calculated beforehand in the DFT code, with the same PAW files. A threshold shift is the vacuum step of a blank, which is the same stack with a layer of HfO₂, less this stack's.", "check_against_measurements": "This method missed its check: for six elements, differences between mean shifts were 0.32 V off, where 0.25 was allowed and predicting no change gives 0.44. That supports a large change's direction, and not its size. The other quantities are unchecked. No measured shift was compared for Ce.", "limits": "There is no silicon channel, gate metal or fixed charge, and the layer was put at the interface by hand. The potentials have no explicit long-range electrostatics. PET-MAD's energies favour large dipoles more than r²SCAN's do, so it probably exaggerates differences between layers. The slab's free faces can set its gap. The melt's height is fixed by an assumed volume for each oxide, which the added thickness mostly repeats.", "note": "This is one small glass. Its step scatters from glass to glass by 0.6 to 1.2 V, depending on the layer, so only the mean of many is a prediction. A state's shares are as the DFT code divides it among the atoms, and another division would give other shares.", "zero_of_the_shifts": "The blank only adds HfO₂ to HfO₂, which should shift nothing, yet its vacuum step lies 0.26 ± 0.05 V from that of the stack with no layer, for an unknown cause. So the zero of these shifts is unsure by about that much, and those from the blank were mostly more negative than the measured ones.", "threshold_shift_of_all_cells_V": {"mean": -0.422, "standard_error": 0.064, "cells": 125, "mean_from_the_stack_with_no_layer": -0.147}, "r2SCAN": {"vacuum_step_hafnia_less_silica_eV": -2.185, "slab_gap_eV": 0.24, "highest_filled_state_shares": {"O": 0.93, "Si": 0.05, "Hf": 0.01, "Mg": 0.01, "Ce": 0.01}, "lowest_empty_state_shares": {"O": 0.05, "Si": 0.0, "Hf": 0.0, "Mg": 0.0, "Ce": 0.95}, "threshold_shift_V": 0.257, "largest_force_left_eV_per_angstrom": 0.302, "dopants": {"Ce": {"effective_coordination_number": 5.01, "oxygen_bond_angstrom": 2.241, "share_of_its_oxygens_on_Si": 0.45, "share_of_its_oxygens_on_Hf": 0.65}, "Mg": {"effective_coordination_number": 4.21, "oxygen_bond_angstrom": 2.041, "share_of_its_oxygens_on_Si": 0.69, "share_of_its_oxygens_on_Hf": 0.46}}, "Si_O_Si_bridges": 37, "oxygens_on_one_Si": 22, "O_O_bonds": 0}, "structure_from_the_learned_potentials": {"cell_angstrom": [10.5, 10.5, 29.0], "elements": "O O O O Si O O Si Si Si O O Si O O O O Si Si O O O O O Si Si O Si O O O O O Si Si Si O Si Si Si Si O O O O O O Si O O O O O O O O O O Si Si Si O O Si O O Si O O O Si O O O O O Hf O O Hf O O O O Hf O O O O O O O Hf O Hf O Hf O O Hf O O Hf Hf Hf Hf O Hf Hf O O Hf O O Hf O O O O O O Hf Hf O Hf O O O O O Hf Hf Hf O O Hf O Hf O O Hf O O O Mg O Mg Mg O O Ce O O O O Mg O Ce O O O Ce O Ce", "tags": "10110100000110001001000101100101011111111000110110010101111011101001000121111222212212211111221112221112111221121212212121112112121222221221122211111111111111111111", "positions_angstrom": [[0.498, 7.886, 10.048], [8.428, 9.501, 7.603], [1.983, 5.474, 10.534], [7.175, 4.781, 15.887], [6.46, 1.243, 6.126], [6.508, 6.766, 11.528], [7.334, 5.438, 5.843], [0.918, 10.482, 6.641], [5.293, 10.36, 8.371], [8.407, 6.592, 6.302], [3.147, 2.494, 6.21], [8.544, 8.204, 12.317], [7.223, 8.209, 11.444], [2.041, 4.934, 6.18], [6.105, 4.55, 8.093], [6.341, 0.931, 7.719], [4.989, 10.244, 9.945], [0.314, 2.493, 8.453], [7.405, 8.448, 8.298], [1.711, 10.249, 10.227], [0.814, 1.424, 7.363], [8.409, 8.034, 5.471], [5.873, 8.886, 7.91], [4.747, 5.377, 10.15], [0.693, 5.272, 7.047], [0.865, 0.98, 15.072], [2.019, 2.134, 15.377], [3.574, 0.929, 6.255], [9.287, 2.164, 8.846], [7.391, 1.175, 10.517], [3.861, 0.274, 7.73], [7.48, 3.711, 11.231], [2.281, 0.068, 5.743], [0.561, 9.405, 9.461], [1.872, 7.101, 16.065], [8.942, 8.218, 13.912], [6.154, 9.336, 12.079], [0.684, 6.269, 9.858], [8.986, 1.207, 10.165], [7.311, 6.406, 15.915], [4.651, 9.465, 11.337], [7.872, 6.982, 7.794], [10.147, 10.115, 5.692], [5.003, 0.852, 5.456], [8.661, 9.656, 17.832], [9.697, 10.259, 9.862], [0.218, 3.897, 7.712], [6.482, 2.462, 11.065], [5.354, 2.792, 9.908], [9.927, 5.966, 6.276], [1.153, 6.205, 8.275], [4.21, 7.889, 11.124], [7.592, 0.254, 5.466], [4.827, 0.352, 15.279], [3.555, 4.084, 8.22], [0.864, 3.753, 12.214], [4.458, 5.671, 12.722], [5.812, 7.07, 15.757], [1.86, 3.914, 10.966], [6.264, 4.364, 6.461], [4.927, 6.417, 11.361], [9.729, 1.972, 11.375], [9.94, 5.426, 10.493], [4.898, 4.13, 9.134], [1.314, 2.804, 9.762], [6.743, 2.852, 6.012], [3.355, 4.049, 6.594], [3.148, 3.113, 11.55], [0.94, 9.397, 7.845], [4.732, 4.597, 5.906], [8.635, 9.6, 5.994], [7.523, 8.534, 9.897], [4.649, 9.53, 21.728], [6.699, 2.28, 15.935], [3.711, 2.333, 17.55], [1.707, 4.22, 17.968], [4.536, 7.693, 17.287], [7.418, 0.784, 23.488], [2.12, 9.528, 21.522], [0.878, 2.53, 23.11], [7.417, 7.786, 23.5], [0.423, 9.315, 19.0], [7.417, 4.279, 23.494], [4.974, 4.284, 23.536], [3.246, 0.596, 16.428], [4.974, 7.778, 23.539], [4.653, 2.532, 21.723], [8.455, 7.792, 19.856], [9.923, 4.422, 16.371], [6.2, 3.847, 18.866], [3.267, 4.276, 19.93], [4.077, 4.289, 15.105], [6.123, 2.531, 23.117], [9.896, 9.53, 21.731], [8.56, 3.081, 15.46], [10.07, 1.368, 16.034], [7.447, 2.417, 19.413], [4.976, 0.783, 23.539], [7.369, 6.039, 21.539], [6.121, 9.53, 23.12], [0.227, 6.123, 18.986], [3.134, 7.742, 19.843], [9.36, 3.964, 11.87], [0.872, 6.031, 23.113], [10.074, 0.779, 18.133], [2.397, 2.509, 19.187], [1.663, 0.768, 18.054], [3.534, 7.78, 22.008], [6.117, 6.031, 23.12], [6.303, 0.838, 19.058], [1.674, 10.187, 15.604], [8.782, 7.782, 22.021], [5.724, 2.203, 12.494], [7.367, 9.532, 21.535], [10.116, 4.174, 18.318], [4.652, 6.032, 21.72], [10.23, 4.284, 23.541], [9.186, 4.305, 13.833], [2.171, 7.784, 23.486], [8.062, 6.736, 17.359], [9.898, 6.034, 21.727], [2.228, 5.906, 19.312], [2.376, 9.628, 19.331], [3.302, 0.802, 19.961], [3.538, 4.282, 22.005], [8.225, 1.829, 13.925], [5.98, 8.251, 18.691], [2.124, 2.533, 21.522], [3.271, 7.727, 15.461], [2.171, 4.277, 23.479], [9.738, 7.873, 18.158], [3.539, 0.781, 22.005], [8.785, 4.283, 22.02], [10.231, 0.782, 23.539], [9.9, 2.534, 21.727], [0.876, 9.528, 23.112], [8.789, 0.751, 19.886], [8.788, 0.782, 22.017], [2.171, 0.778, 23.476], [0.352, 2.475, 19.19], [7.283, 9.656, 19.348], [2.121, 6.037, 21.526], [10.228, 7.779, 23.544], [7.373, 2.536, 21.533], [4.405, 3.674, 12.978], [8.142, 9.488, 14.529], [2.112, 3.998, 15.927], [4.192, 6.25, 14.526], [3.649, 10.35, 12.218], [2.648, 6.757, 17.525], [1.852, 1.073, 11.825], [8.718, 2.514, 17.814], [3.624, 9.498, 17.707], [0.613, 0.854, 13.492], [8.62, 4.332, 19.821], [10.162, 5.848, 14.708], [10.437, 7.715, 14.008], [6.644, 0.597, 14.161], [1.61, 5.745, 15.222], [8.242, 6.859, 14.694], [0.476, 7.708, 16.612], [6.792, 6.044, 19.303], [5.038, 5.885, 18.044], [5.325, 3.667, 16.799]]}, "structure_after_r2SCAN": {"cell_angstrom": [10.5, 10.5, 29.0], "elements": "O O O O Si O O Si Si Si O O Si O O O O Si Si O O O O O Si Si O Si O O O O O Si Si Si O Si Si Si Si O O O O O O Si O O O O O O O O O O Si Si Si O O Si O O Si O O O Si O O O O O Hf O O Hf O O O O Hf O O O O O O O Hf O Hf O Hf O O Hf O O Hf Hf Hf Hf O Hf Hf O O Hf O O Hf O O O O O O Hf Hf O Hf O O O O O Hf Hf Hf O O Hf O Hf O O Hf O O O Mg O Mg Mg O O Ce O O O O Mg O Ce O O O Ce O Ce", "tags": "10110100000110001001000101100101011111111000110110010101111011101001000121111222212212211111221112221112111221121212212121112112121222221221122211111111111111111111", "positions_angstrom": [[0.48, 7.836, 10.052], [8.428, 9.501, 7.603], [2.043, 5.477, 10.527], [7.67, 4.897, 15.762], [6.46, 1.243, 6.126], [6.514, 6.794, 11.547], [7.334, 5.438, 5.843], [0.918, 10.482, 6.641], [5.293, 10.36, 8.371], [8.407, 6.592, 6.302], [3.147, 2.494, 6.21], [8.588, 8.235, 12.24], [7.231, 8.234, 11.434], [2.041, 4.934, 6.18], [6.105, 4.55, 8.093], [6.341, 0.931, 7.719], [5.033, 10.294, 9.954], [0.314, 2.493, 8.453], [7.405, 8.448, 8.298], [1.766, 10.15, 10.194], [0.814, 1.424, 7.363], [8.409, 8.034, 5.471], [5.873, 8.886, 7.91], [4.776, 5.429, 10.085], [0.693, 5.272, 7.047], [1.19, 1.006, 14.971], [2.332, 2.204, 15.193], [3.574, 0.929, 6.255], [9.287, 2.164, 8.846], [7.489, 1.164, 10.572], [3.861, 0.274, 7.73], [7.66, 3.735, 11.144], [2.281, 0.068, 5.743], [0.581, 9.344, 9.445], [2.237, 7.403, 15.896], [9.219, 8.444, 13.726], [6.19, 9.371, 12.088], [0.712, 6.228, 9.861], [9.072, 1.161, 10.142], [7.761, 6.52, 15.879], [4.692, 9.514, 11.338], [7.872, 6.982, 7.794], [10.147, 10.115, 5.692], [5.003, 0.852, 5.456], [9.142, 9.797, 17.677], [9.729, 10.204, 9.833], [0.218, 3.897, 7.712], [6.629, 2.524, 10.983], [5.45, 2.813, 9.89], [9.927, 5.966, 6.276], [1.153, 6.205, 8.275], [4.245, 7.943, 11.09], [7.592, 0.254, 5.466], [5.185, 0.741, 15.066], [3.555, 4.084, 8.22], [1.028, 3.62, 12.185], [4.437, 5.67, 12.607], [6.236, 7.073, 15.905], [1.953, 3.904, 10.894], [6.264, 4.364, 6.461], [4.94, 6.462, 11.296], [9.91, 1.862, 11.322], [10.036, 5.32, 10.541], [4.898, 4.13, 9.134], [1.374, 2.795, 9.713], [6.743, 2.852, 6.012], [3.355, 4.049, 6.594], [3.285, 3.13, 11.4], [0.94, 9.397, 7.845], [4.732, 4.597, 5.906], [8.635, 9.6, 5.994], [7.512, 8.553, 9.892], [5.142, 9.724, 21.541], [7.206, 2.391, 15.767], [4.17, 2.456, 17.376], [2.258, 4.438, 17.811], [4.895, 7.891, 17.211], [7.911, 0.978, 23.301], [2.613, 9.722, 21.335], [1.371, 2.724, 22.923], [7.911, 7.98, 23.312], [0.926, 9.437, 18.782], [7.911, 4.473, 23.307], [5.468, 4.478, 23.349], [3.638, 0.779, 16.243], [5.468, 7.972, 23.352], [5.147, 2.726, 21.536], [8.923, 7.981, 19.693], [10.629, 4.445, 16.183], [6.702, 4.112, 18.532], [3.795, 4.397, 19.78], [4.34, 4.307, 14.958], [6.616, 2.725, 22.93], [10.39, 9.724, 21.544], [9.044, 3.314, 15.316], [10.421, 1.451, 15.929], [7.906, 2.648, 19.21], [5.469, 0.977, 23.352], [7.862, 6.233, 21.352], [6.615, 9.724, 22.933], [0.775, 6.31, 18.828], [3.677, 7.985, 19.683], [9.502, 3.861, 11.952], [1.366, 6.225, 22.926], [10.519, 0.948, 17.97], [2.873, 2.696, 19.03], [2.096, 0.957, 17.932], [4.028, 7.975, 21.82], [6.611, 6.226, 22.933], [6.806, 1.036, 18.854], [2.016, 10.251, 15.575], [9.275, 7.976, 21.834], [5.904, 2.301, 12.448], [7.861, 9.726, 21.348], [10.625, 4.39, 18.184], [5.145, 6.227, 21.533], [10.723, 4.478, 23.354], [9.585, 4.657, 13.8], [2.664, 7.978, 23.299], [8.552, 6.734, 17.334], [10.391, 6.228, 21.54], [2.889, 6.082, 19.108], [2.862, 9.824, 19.168], [3.793, 0.996, 19.783], [4.031, 4.476, 21.818], [8.62, 2.309, 13.631], [6.486, 8.383, 18.52], [2.618, 2.727, 21.335], [3.698, 7.944, 15.316], [2.664, 4.472, 23.292], [10.243, 7.985, 18.053], [4.033, 0.975, 21.818], [9.279, 4.477, 21.832], [10.724, 0.976, 23.352], [10.394, 2.728, 21.54], [1.37, 9.722, 22.925], [9.263, 0.968, 19.695], [9.281, 0.976, 21.83], [2.664, 0.973, 23.289], [0.833, 2.71, 19.017], [7.767, 9.845, 19.16], [2.615, 6.231, 21.339], [10.722, 7.973, 23.356], [7.866, 2.731, 21.346], [4.492, 3.685, 12.857], [8.504, 9.795, 14.286], [2.21, 4.129, 15.759], [4.079, 6.238, 14.36], [3.679, 10.408, 12.194], [2.885, 7.214, 17.405], [1.882, 1.098, 11.671], [9.19, 2.76, 17.652], [4.135, 9.75, 17.548], [0.808, 0.792, 13.445], [9.08, 4.522, 19.663], [10.612, 6.226, 14.493], [10.736, 8.02, 13.668], [7.042, 0.875, 13.934], [2.112, 6.013, 15.013], [8.638, 7.17, 14.718], [0.7, 7.749, 16.274], [7.151, 6.234, 19.157], [5.049, 6.151, 18.265], [5.724, 3.709, 16.489]]}, "run_times": ["melt and quench of 2 cells with the learned potential PET-MAD, 64 runs (164 atoms): 2,116 to 5,305 s each on 4 vCPUs (AMD EPYC, Intel Xeon).", "r²SCAN relaxation, 128 runs (164 atoms): 418 to 20,547 s each on 16 vCPUs (AMD EPYC, Intel Xeon).", "HSE06 single point, 4 runs (164 atoms): 503 to 865 s each on 16 vCPUs (AMD EPYC, Intel Xeon)."]}